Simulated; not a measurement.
{"formula": "LaYAu2", "space_group": "P4/mmm", "property": "orbital make-up of the electronic states", "method": {"name": "r²SCAN, with Löwdin's projections of the states", "program": "our DFT code", "known_error": "In our tests on 61 crystals, our DFT code and VASP agreed within 0.05 eV on a centre and 1 point on a share nine times in ten, but another choice of orbitals often changes a share by 10 to 60% of itself, and typically moves a centre by 0.1 eV, or by 0.3 for an early metal's d and 0.7 for a metal's p."}, "notes": ["Our DFT code projects the states on free atoms' orbitals, made orthogonal by Löwdin's method, and our own script averages over energy, so counts and shares are approximate.", "A shell's centre is the mean energy of the middle 80% of its filled states, over all its element's atoms, and its marks are the means around their 10% and 90% points. Its count includes its share of the bonds, so a formally empty shell has one too.", "Energies are from the Fermi level, and states are counted down to −12 eV, or −17 for La 5d and Y 4d. A shell may have gaps between its marks, so its centre is a mean and needn't be a level. Weight in a distant band can pull a mark far out, and the centre too.", "Densities of states are of both spins, and are converged to about 5%, except beside narrow peaks and in dips. Those at the Fermi level are averaged over about 0.1 eV, so beside a steep edge they take in its tail.", "The rest of the states lies in shells that aren't named, such as most elements' outer s, or in no orbital, as between the atoms. Most metals' empty p shells aren't projected on, so their neighbours' counts and shares take in part of that weight.", "The d shells of La and Y are wide enough to take in part of the neighbours' states, so their weight in the filled states and at the Fermi level can be too high.", "The f shell of La is empty in the free atom, so its count is mixed in from other states, and its weight in the filled states and at the Fermi level depends much on the projection.", "These states are calculated without spin–orbit coupling, which would split Au 5d."], "caution": "The crystal's structure or ground state is in some doubt; see the notes after the results.", "values": {"filled_shells": {"La 5d": {"electrons_per_atom": 2.3, "centre_eV": -2.7, "lower_mark_eV": -5.5, "upper_mark_eV": -0.3}, "La 4f": {"electrons_per_atom": 0.2, "centre_eV": -2.21, "lower_mark_eV": -5.2, "upper_mark_eV": -0.2}, "Y 4d": {"electrons_per_atom": 2.0, "centre_eV": -2.32, "lower_mark_eV": -5.4, "upper_mark_eV": -0.3}, "Au 5d": {"electrons_per_atom": 9.6, "centre_eV": -4.94, "lower_mark_eV": -5.5, "upper_mark_eV": -4.1}}, "states_at_the_fermi_level_per_eV_per_atom": 0.59, "mean_states_per_eV_per_atom_in_ranges_from_the_fermi_level": {"−1.5 to 0 eV": 0.58, "−0.3 to 0 eV": 0.65, "0 to 0.3 eV": 0.62, "0 to 1.5 eV": 1.05}, "shares_at_the_fermi_level_percent": {"La 5d": 33, "Y 4d": 29, "Au 5d": 7, "La 4f": 5, "the rest": 27}, "states_at_the_fermi_level_per_eV_per_atom_of_its_element": {"La 5d": 0.77, "La 4f": 0.11, "Y 4d": 0.68, "Au 5d": 0.079}}, "structure": {"cell": {"a": 5.217, "c": 3.665}, "sites": [["La", "1a", 0, 0, 0], ["Y", "1c", 0.5, 0.5, 0], ["Au", "2e", 0, 0.5, 0.5]], "relaxed_in": "r²SCAN", "starting_structure": "a calculated one from the Alexandria database"}, "ground_state": {"method": "r²SCAN", "program": "our DFT code", "energy_above_hull_meV_per_atom": 75, "magnetic_order": "none"}, "notes_on_the_results": {"notes": ["Within 1.5 eV of the Fermi level the density of states, per eV and atom and averaged over about 0.1 eV, is highest (1.50) at +1.30 eV. Within 1.5 eV of the Fermi level it is lowest (0.27) at the lower end of that range.", "The remaining notes are on the crystal's structure and ground state.", "Another structure of this formula, one from OQMD in space group Amm2, lies 55 meV per atom below the crystal."]}, "run_times": {"this_property": ["Our DFT code, r²SCAN single point with density of states (4 atoms, 490 k-points, 3,042-point k-mesh for the density of states): 30 s on 4 vCPUs (Intel Xeon)."]}}